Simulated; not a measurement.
{"formula": "LiRhP4O12", "space_group": "C2/c", "property": "refractive index and optical absorption", "method": {"name": "r²SCAN by independent particles, moved to HSE06's gap, without excitons, local fields, phonons or spin–orbit coupling", "program": "dft", "known_error": "In our tests on 54 crystals with direct gaps over 1.2 eV, it missed the refractive index measured below the gap by 3% on average, while Abbe numbers were about a quarter too high, and absorption near the edge was often only half the measured."}, "notes": ["If this gap lies between the filled and the empty d levels of Rh, excitations within that shell can absorb light far below it.", "The onsets share the error of HSE06's gap. In our tests on 13 compounds of Ru, Rh or Os without moments, to which it gave under 2.3 eV, HSE06's gap was always wider than the measured one, by 0.35 eV on average.", "The remaining notes are on the crystal's structure and ground state.", "In our tests on compounds of Rh, Ir, Pd, Pt or Au with oxygen or a halogen, the gap in r²SCAN was typically 30 to 50% narrower than HSE06's, which may itself be too wide."], "caution": "Some of these results are doubtful; see the notes after them.", "values": {"refractive_index_at_long_wavelengths": 1.71, "electronic_permittivity": 2.93, "refractive_index_at_589_nm": 1.74, "refractive_index_at_589_nm_by_polarisation": {"at 42° from a": 1.71, "along b": 1.72, "at 15° from c": 1.77}, "birefringence_at_long_wavelengths": 0.052, "birefringence_at_589_nm": 0.061, "abbe_number": 40, "onset_of_direct_absorption_at_1_per_μm_eV": 3.93, "onset_above_band_gap_eV": 0.12, "onset_of_direct_absorption_at_10_per_μm_eV": 5.83, "direct_absorption_at_589_nm_per_μm": 0, "efficiency_of_an_ideal_solar_cell_0.5_μm_thick_by_direct_absorption_percent": 0.1}, "structure": {"cell": {"a": 11.644, "b": 8.25, "c": 9.775, "beta": 117.57}, "sites": [["Li", "4e", 0, 0.5403, 0.25], ["Rh", "4c", 0.25, 0.25, 0], ["P", "8f", 0.0095, 0.2376, 0.4764], ["P", "8f", 0.1915, 0.0062, 0.6981], ["O", "8f", 0.0304, 0.3817, 0.4053], ["O", "8f", 0.0549, 0.2456, 0.9192], ["O", "8f", 0.0667, 0.1014, 0.1533], ["O", "8f", 0.1462, 0.1493, 0.5758], ["O", "8f", 0.2076, 0.4091, 0.8231], ["O", "8f", 0.2372, 0.0653, 0.8582]], "relaxed_in": "r²SCAN", "starting_structure": "a guess, made by putting other elements into another crystal's structure, and relaxing or resizing it with learned potentials"}, "ground_state": {"method": "r²SCAN", "program": "dft", "energy_above_hull_meV_per_atom": 6, "magnetic_order": "none"}, "notes_on_the_results": {"notes": ["Every transition is moved up by 1.68 eV, which makes the least direct gap 3.82 eV, as in HSE06. That is also its band gap, to within 0.02 eV.", "The transition across r²SCAN's least direct gap, at Γ, is forbidden or nearly so: its Kane energy 2|p|²/m is under 0.01 eV. No transition at that point up to 3.0 eV higher has a mean Kane energy of 1 eV.", "Some polarisation reaches 1 per μm at 3.90 eV, and at 4.30 eV all of them do, a spread of 0.40 eV. The first polarisation lies along c and the last nearly perpendicular to the bc plane, 86° apart.", "Up to 11 eV, the mean ε₂, smoothed by 0.1 eV, has peaks of 0.44 at 4.5 eV, 2.0 at 6.3 eV and 1.3 at 9.3 eV.", "Spin–orbit coupling, which is left out, narrows the band gap by 0.05 eV, and may move the onsets by as much."]}, "run_times": {"this_property": ["HSE06 single point with band energies (36 atoms, 30 k-points, bands at 5 k-points): 65 s on 16 vCPUs (Intel Xeon).", "r²SCAN single point with independent-particle optics (36 atoms, 45 k-points, 218 bands, k·p interpolation between the k-points): 43 s on 16 vCPUs (Intel Xeon).", "r²SCAN single point with independent-particle optics (36 atoms, 45 k-points, 1 k-point for the optics, 59 empty bands): 19 s on 16 vCPUs (Intel Xeon).", "Together these used 34 vCPU-minutes."]}}